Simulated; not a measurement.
{"fragment": "RhF", "formula": "RhF", "face": "RhAl(110)", "about": "Part of a network of reactions for the thermal atomic layer deposition of RhAl on itself. The slab was cut from the crystal at rev-vdW-DF2's lattice (a = 2.990 Å), and is 6.4 Å thick, with its lowest 50% of atoms held and Al and Rh outermost. In rev-vdW-DF2 it had the lowest surface energy of 8 endings of 5 low-index faces that aren't polar, each in its smallest cell, at chemical potentials midway between those of the film's equilibria with its two neighbouring solids. In rev-vdW-DF2's tests of this slab with Cl, CO and an adatom, a finer k-mesh than the energies' moved an energy of adsorption by up to 0.04 eV (2.3%), a wider cell (where the site was the same) by 0.009 eV (0.5%), and more held layers by 0.06 eV (3.7%), where the percentages are of those energies' mean size.", "method": "Plane-wave PAW DFT. rev-vdW-DF2 made the structures and vibrations, from starts that learned potentials proposed, and r²SCAN+rVV10, optB88-vdW and RPBE are single points on those structures. optB88-vdW is close kin to rev-vdW-DF2, so their agreement shows little, and RPBE has no dispersion, so it binds large fragments too weakly. A star marks what is adsorbed. Each fragment is alone in its cell on a clean face, where a film that grows is crowded and rough. Energies are electronic, with no zero-point energy unless they say so. The slab is Al32Rh32, with its lowest 32 atoms held, in a cell of 1.01 nm² by 22.5 Å, with a dipole correction. Its k-mesh is 2×2 shifted for structures and 3×3 for energies, which are extrapolated from a Gaussian smearing of 0.2 eV. Each energy had a search for lower electronic states. rev-vdW-DF2's also tested for a magnet, and the other methods have spin only where it found one. Free molecules and solids were relaxed in rev-vdW-DF2 too, in cells and meshes of their own, and each method has one cutoff for them and the slab. Atoms count as bonded within 1.22 times the sum of their covalent radii plus 0.1 Å, and hollows of different stacking aren't told apart. Wavenumbers are with the slab held still, so by the reduced mass the stretch of a bond to one of its atoms is too low, by up to about half where that atom is much the lighter.", "search": "The learned potential PET-MAD relaxed 40 starts, which were made by docking it at random sites. It then tried 16 changes to the lowest. Another learned potential relaxed 48 more starts. DFT relaxed 2 of the proposed structures.", "known_errors": ["Against 9 binding energies of H, O and small molecules on Ru, Rh and Ir, derived from measurements, the mean absolute error was 0.33 eV (29% of the mean size) in rev-vdW-DF2, 0.49 (43%) in r²SCAN+rVV10, 0.33 (29%) in optB88-vdW and 0.29 (25%) in RPBE. In rev-vdW-DF2, all of them were too strong. RPBE's error is mostly that of NH₃ and two alkanes, which it binds too weakly or not at all. In rev-vdW-DF2, 7 differences between them of over 0.2 eV (0.61 on average) were 25% off, and 100% had the right sign. So rev-vdW-DF2 missed our pass mark (0.2 eV and 25%, with differences under 50% off and 85% right in sign). Trends between faces are barely tested. No measured case had a halogen, a precursor or a large ligand, or was on Mo or a compound.", "In all 26 whole reactions that were checked against tabulated enthalpies (of metal halides, carbonyls and RuO₄), all four methods put the way from the gaseous precursor to the film too far uphill, by a mean 1.6 to 1.9 eV a molecule (47% to 57% of the mean size). Their spread doesn't show this error, and how it's shared among the steps is unknown.", "A random 75 early fragments were searched again, about three times as hard and from another seed. In rev-vdW-DF2 that found a state over 0.1 eV lower (3% of a mean formation energy) in 6 of them, by at most 0.8 eV. The larger ones among them had had about 50 to 65 starts on PET-MAD, where later ones have 112."], "first_starts_that_became_something_else_on_PET-MAD": {"Rh* + F*": 23}, "formation_energy_eV": {"reaction": "Rh(solid) + HF(g) → RhF* + 0.5 H2(g)", "rev-vdW-DF2": 0.75, "r²SCAN+rVV10": 0.75, "optB88-vdW": 0.6, "RPBE": 0.67, "range": "0.15 eV, 22% of their mean size (0.15 eV without RPBE)", "signs": "agree"}, "in_rev-vdW-DF2": {"bonded": "Rh to 2 Al and 2 Rh", "bonds_to_the_slab_Å": {"Rh1–Al(s)": [2.34, 2.34], "Rh1–Rh(s)": [2.7, 2.7]}, "own_bonds_Å": {"Rh1–F2": 1.89}, "bader_charge_e": -1.17, "bader_charges_e": {"Rh1": -0.6, "F2": -0.57}, "work_function_eV": {"clean": 5.05, "with_it": 5.88}, "d_band_centre_of_the_bonded_atoms_when_clean_eV": -1.61, "largest_move_of_a_slab_atom_Å": 0.21, "wavenumbers_cm-1": "43 71 102 166 189 574", "structure_Å": "Rh1 0.00 0.00 1.57; F2 0.00 0.00 3.46; Al(s) -0.98 -1.39 -0.04; Al(s) 0.98 1.39 -0.04; Rh(s) -1.70 1.20 -0.15; Rh(s) 1.70 -1.20 -0.15"}, "run_times": ["a search for a fragment's poses with the learned potential PET-MAD (66 atoms): 139 s on 16 vCPUs (AMD EPYC).", "relaxations with a learned potential, and not DFT (66 atoms): 6 s on one shared H100.", "rev-vdW-DF2 relaxation of a slab, 3 runs (64 to 66 atoms): 21 to 565 s each on 16 vCPUs (AMD EPYC, Intel Xeon).", "rev-vdW-DF2 single point on a slab, with a search for lower electronic states, 3 runs (64 to 66 atoms): 12 to 144 s each on 16 vCPUs (AMD EPYC).", "r²SCAN+rVV10 single point on a slab, with a search for lower electronic states, 2 runs (64 to 66 atoms): 55 to 89 s each on 16 vCPUs (AMD EPYC).", "optB88-vdW single point on a slab, with a search for lower electronic states, 2 runs (64 to 66 atoms): 19 to 36 s each on 16 vCPUs (AMD EPYC).", "RPBE single point on a slab, with a search for lower electronic states, 2 runs (64 to 66 atoms): 16 to 53 s each on 16 vCPUs (AMD EPYC, Intel Xeon).", "rev-vdW-DF2 force constants of an adsorbate by finite differences in the DFT code (66 atoms): 140 s on 16 vCPUs (AMD EPYC)."]}